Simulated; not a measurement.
{"material": "TiNiGe", "space_group": "Pnma (62)", "method": "Plane-wave PAW DFT in our DFT code, on a perfect, fully ordered crystal, which may really be disordered, or stable only at another pressure or temperature. The main method, r²SCAN, relaxed it at 0 K within its space group, and searched its primitive cell for a lower electronic or magnetic state. Its Fermi surface is in r²SCAN, PBEsol, LAK (the meta-GGA of Lebeda, Aschebrock and Kümmel), HSE06 and r²SCAN with spin–orbit coupling, all from that structure and any moments, with no further search. Spin–orbit coupling is left out unless it's named. The interpolated bands were cut into sheets at a row of energies, for a thermal mean at 295 K, and Chambers's formula was summed over the electrons' semiclassical orbits on them, without magnetic breakdown. Except in any section on phonons, the scattering isn't calculated. Every state is assumed to have either the same mean free path λ or the same relaxation time, whose size then cancels from the weak-field Hall coefficient. In r²SCAN with spin–orbit coupling the sheets are the program's coarser ones, since the run with the usual ones failed. The Hall tensors for assumed scattering in r²SCAN with spin–orbit coupling, at 295 K, and any bands' parts of them, come instead from further runs, in which our own code summed the weak-field limit of Chambers's formula over the sheets' triangles, with no orbits. Those sheets were cut at the usual accuracy, though in r²SCAN with spin–orbit coupling without the program's optional refinement.", "definitions": "The Hall tensor R is that of E = (R B) × J, and is negative for electrons. Its mean is a third of its trace. The Hall density is 1/|eR|, from that mean, and counts the carriers only for a single round pocket. ρλ is the resistivity times an equal path, and its mean is that of the mean conductivity. The Hall mobility is the size of the mean R over the mean resistivity, so in an anisotropic metal it mixes directions. It's left out where the anisotropy is extreme, or puts it above the mobility for every choice of axes. The ballistic conductance is per area of the named plane. x lies along a, y in the plane of a and b, and z at right angles to both.", "tests": "Our tests, as shares of a Hall tensor's largest component (or of 0.5e-10 m³/C, if that is more), for assumed scattering: in the main method, finer meshes and sheets moved about 4,000 metals' tensors at 0 K by a median 0.3%, about one in 100 by over 10%, and the worst by 56%. Our own sum over the triangles stands in for the orbits where the usual sheets failed, where ρλ differs over tenfold between directions, or where the tensors at 0 and 295 K lie very far apart. In PBEsol, VASP with BoltzTraP2 repeated 131 cells of up to 8 atoms within a median 2.5% for equal paths and 5% for equal times, though a tenth were over about 20% off, and the worst 73%. The finer settings moved the mean transverse magnetoresistance at 100 T nm by a median 0.3% of itself and up to 20%, where it's over 0.001%. HSE06's k-mesh is twice as coarse as the others', and neither it nor the phonons' meshes were tested.", "lab_check": "Our Hall coefficients missed their lab check, which was fixed beforehand for equal paths. In 15 nonmagnetic compounds at room temperature, two of them silicides and none an aluminide, the main method's differed from the measured ones by a median 59%, with one sign wrong, and 5 of 14 elements' signs were wrong too. For equal times the compounds' differed by 57%, with no sign wrong. With the phonons' own scattering they differed by 39%, with no sign wrong, in the 14 that gave a value. Most of the measurements are of films or were read off figures, and three doubtful ones were left out. Other studies of three of our worst misses, which we looked for only afterwards, differ from those used by up to tenfold and lie nearer to ours, so these figures may overstate our errors up to twofold.", "series": ["Crystals in Pnma with 4 Ge, 4 Ni and 4 X in the primitive cell: Hall coefficients", "Crystals in Pnma with 4 Ge, 4 Ti and 4 X in the primitive cell: Hall coefficients", "Crystals in Pnma with 4 Ni, 4 Ti and 4 X in the primitive cell: Hall coefficients"], "doubts": ["Some of these results are doubtful; see the notes after them."], "with_the_phonons'_scattering": "Its phonons weren't calculated, so its stability is unchecked too.", "Hall_coefficient_at_295_K_for_assumed_scattering_1e-10_m3_C": {"r²SCAN": {"equal_mean_free_paths": {"field along a": -149.0, "field along b": 51.8, "field along c": 68.8, "mean": -9.41}, "equal_relaxation_times": {"field along a": -157.0, "field along b": 49.1, "field along c": 52.9, "mean": -18.3}}, "PBEsol": {"equal_mean_free_paths": {"field along a": -136.0, "field along b": 46.1, "field along c": 60.3, "mean": -9.7}, "equal_relaxation_times": {"field along a": -137.0, "field along b": 43.8, "field along c": 40.6, "mean": -17.6}}, "LAK": {"equal_mean_free_paths": {"field along a": -152.0, "field along b": 54.2, "field along c": 67.9, "mean": -10.0}, "equal_relaxation_times": {"field along a": -163.0, "field along b": 50.6, "field along c": 44.4, "mean": -22.6}}, "HSE06": {"equal_mean_free_paths": {"field along a": -243.0, "field along b": 75.0, "field along c": 87.3, "mean": -27.0}, "equal_relaxation_times": {"field along a": -274.0, "field along b": 72.4, "field along c": 83.4, "mean": -39.5}}, "r²SCAN with spin–orbit coupling": {"equal_mean_free_paths": {"field along a": -151.0, "field along b": 54.9, "field along c": 69.0, "mean": -9.15}, "equal_relaxation_times": {"field along a": -152.0, "field along b": 51.5, "field along c": 55.0, "mean": -15.3}}}, "its_mean_for_equal_paths": {"sign": "All 5 methods with a value have it negative, though they share that assumption.", "range_across_methods_1e-10_m3_C": 17.9, "as_percent_of_their_mean_size": 140.0}, "from_that_mean": {"HSE06": {"sign": "as of electrons", "Hall_density_1e22_per_cm3": 0.231, "Hall_density_per_atom": 0.0316, "Hall_mobility_for_each_nm_of_path_cm2_V_s": 1.69}}, "by_band_in_r²SCAN_for_equal_paths": {"about": "The bands near the Fermi level, upwards in energy, but for those with next to no part. Two that a screw axis sticks together on a face of the zone count as one.", "bands": [{"percent_of_the_conductivity": 42.3, "part_of_the_mean_Hall_coefficient_1e-10_m3_C": 66.6}, {"percent_of_the_conductivity": 57.7, "part_of_the_mean_Hall_coefficient_1e-10_m3_C": -76.0}]}, "magnetoresistance": {"about": "The rise of the resistivity in a field, in % and to no finer than 0.001, for equal paths. It depends only on the field times the path. A mean is over fields and currents along x, y and z. These values have no lab check.", "transverse_mean": {"r²SCAN": {"100 T nm": 3.1, "1000 T nm": 120.0}, "PBEsol": {"100 T nm": 3.2, "1000 T nm": 110.0}, "LAK": {"100 T nm": 3.3, "1000 T nm": 120.0}, "HSE06": {"100 T nm": 4.6, "1000 T nm": 170.0}, "r²SCAN with spin–orbit coupling": {"100 T nm": 4.5, "1000 T nm": 130.0}}, "longitudinal_mean": {"r²SCAN": {"100 T nm": 0.68, "1000 T nm": 12.0}, "PBEsol": {"100 T nm": 0.81, "1000 T nm": 13.0}, "LAK": {"100 T nm": 0.73, "1000 T nm": 12.0}, "HSE06": {"100 T nm": 0.88, "1000 T nm": 15.0}, "r²SCAN with spin–orbit coupling": {"100 T nm": 0.65, "1000 T nm": 7.8}}, "in_r²SCAN_at_100_T_nm": {"field along x": {"current along x": 1.2, "current along y": 3.7, "current along z": 6.3}, "field along y": {"current along x": 1.6, "current along y": 0.2, "current along z": 0.22}, "field along z": {"current along x": 4.2, "current along y": 2.5, "current along z": 0.68}}}, "Fermi_surface": {"r²SCAN": {"rho_lambda_1e-16_ohm_m2": {"along a": 189.0, "along b": 82.3, "along c": 134.0, "mean": 121.0}, "mean_speed_1e5_m_s": 2.28, "ballistic_conductance_1e15_S_m2": {"(001)": 0.0577, "(100)": 0.0436, "(010)": 0.0776, "(110)": 0.0724, "(101)": 0.0522, "(011)": 0.0744, "(111)": 0.0706}}, "PBEsol": {"rho_lambda_1e-16_ohm_m2": {"along a": 160.0, "along b": 80.6, "along c": 126.0, "mean": 113.0}, "mean_speed_1e5_m_s": 2.17, "ballistic_conductance_1e15_S_m2": {"(001)": 0.0611, "(100)": 0.0497, "(010)": 0.0799, "(110)": 0.0758, "(101)": 0.0575, "(011)": 0.0777, "(111)": 0.0744}}, "LAK": {"rho_lambda_1e-16_ohm_m2": {"along a": 192.0, "along b": 82.2, "along c": 140.0, "mean": 122.0}, "mean_speed_1e5_m_s": 2.35, "ballistic_conductance_1e15_S_m2": {"(001)": 0.0557, "(100)": 0.043, "(010)": 0.0772, "(110)": 0.0718, "(101)": 0.0506, "(011)": 0.0739, "(111)": 0.0699}}, "HSE06": {"rho_lambda_1e-16_ohm_m2": {"along a": 275.0, "along b": 97.4, "along c": 204.0, "mean": 160.0}, "mean_speed_1e5_m_s": 2.98, "ballistic_conductance_1e15_S_m2": {"(001)": 0.0406, "(100)": 0.0315, "(010)": 0.0635, "(110)": 0.058, "(101)": 0.0361, "(011)": 0.0593, "(111)": 0.0555}}, "r²SCAN with spin–orbit coupling": {"rho_lambda_1e-16_ohm_m2": {"along a": 191.0, "along b": 83.0, "along c": 139.0, "mean": 123.0}, "mean_speed_1e5_m_s": 2.23, "ballistic_conductance_1e15_S_m2": {"(001)": 0.056, "(100)": 0.0429, "(010)": 0.0765, "(110)": 0.0715, "(101)": 0.0509, "(011)": 0.0734, "(111)": 0.0697}}}, "at_0_K": {"Hall_coefficient_1e-10_m3_C": {"r²SCAN": {"equal_mean_free_paths": {"field along a": -194.0, "field along b": 62.3, "field along c": 77.0, "mean": -18.4}, "equal_relaxation_times": {"field along a": -198.0, "field along b": 56.4, "field along c": 62.2, "mean": -26.6}}, "PBEsol": {"equal_mean_free_paths": {"field along a": -186.0, "field along b": 58.8, "field along c": 69.3, "mean": -19.3}, "equal_relaxation_times": {"field along a": -181.0, "field along b": 51.9, "field along c": 48.4, "mean": -26.7}}, "LAK": {"equal_mean_free_paths": {"field along a": -205.0, "field along b": 65.0, "field along c": 76.0, "mean": -21.3}, "equal_relaxation_times": {"field along a": -211.0, "field along b": 58.2, "field along c": 52.5, "mean": -33.3}}, "HSE06": {"equal_mean_free_paths": {"field along a": -348.0, "field along b": 85.8, "field along c": 92.0, "mean": -56.6}, "equal_relaxation_times": {"field along a": -387.0, "field along b": 81.2, "field along c": 95.6, "mean": -70.1}}, "r²SCAN with spin–orbit coupling": {"equal_mean_free_paths": {"field along a": -199.0, "field along b": 66.1, "field along c": 76.0, "mean": -18.9}, "equal_relaxation_times": {"field along a": -199.0, "field along b": 58.6, "field along c": 63.8, "mean": -25.4}}}, "largest_change_of_a_component_with_finer_meshes_and_sheets_in_r²SCAN": {"equal_mean_free_paths": {"1e-10_m3_C": 0.11, "percent_of_the_largest_component": 0.1}, "equal_relaxation_times": {"1e-10_m3_C": 0.15, "percent_of_the_largest_component": 0.1}}}, "copper_calculated_likewise": {"Hall_coefficient_at_295_K_1e-10_m3_C": {"with_the_phonons'_scattering": {"r²SCAN": -0.399, "PBEsol": -0.389, "RPBE": -0.477}, "equal_mean_free_paths": {"r²SCAN": -0.357, "PBEsol": -0.358, "LAK": -0.35, "HSE06": -0.375}, "equal_relaxation_times": {"r²SCAN": -0.452, "PBEsol": -0.453, "LAK": -0.444, "HSE06": -0.472}}, "transverse_magnetoresistance_at_100_T_nm_percent": {"r²SCAN": 0.027, "PBEsol": 0.027, "LAK": 0.027, "HSE06": 0.028}}, "structure_in_r²SCAN": {"conventional_cell": {"lengths_A": [6.2297, 3.7228, 7.0931], "angles_deg": [90.0, 90.0, 90.0]}, "primitive_vectors_A": [[6.2297, 0.0, 0.0], [0.0, 3.7228, 0.0], [0.0, 0.0, 7.0931]], "fractional_sites": [["Ti", 0.0247, 0.25, 0.1875], ["Ti", 0.4753, 0.75, 0.6875], ["Ti", 0.9753, 0.75, 0.8125], ["Ti", 0.5247, 0.25, 0.3125], ["Ni", 0.1375, 0.25, 0.56], ["Ni", 0.3625, 0.75, 0.06], ["Ni", 0.8625, 0.75, 0.44], ["Ni", 0.6375, 0.25, 0.94], ["Ge", 0.2575, 0.25, 0.8795], ["Ge", 0.2425, 0.75, 0.3795], ["Ge", 0.7425, 0.75, 0.1205], ["Ge", 0.7575, 0.25, 0.6205]]}, "notes_on_the_results": {"doubts": ["In HSE06 its Fermi surface is small, so a slight shift of its bands or slight doping could change these values greatly.", "In r²SCAN its bands' parts of the mean Hall coefficient for equal paths nearly cancel, so unequal scattering could change even its sign.", "In r²SCAN its ρλ differs 2.3-fold between directions, so a polycrystal's Hall coefficient can lie far from this mean."]}, "run_times": ["r²SCAN relaxation of the crystal, with a search for lower electronic states, in our DFT code (12 atoms): 197 s on 32 vCPUs (AMD EPYC).", "r²SCAN Fermi sheets at 295 K, with their orbits in a magnetic field, in our DFT code (12 atoms): 101 s on 16 vCPUs (AMD EPYC).", "r²SCAN Fermi sheets at 0 K, with their orbits in a magnetic field, in our DFT code, 2 runs (12 atoms): 17 to 43 s each on 16 vCPUs (AMD EPYC, AMD EPYC 9R45).", "PBEsol Fermi sheets at 295 K, with their orbits in a magnetic field, in our DFT code (12 atoms): 102 s on 16 vCPUs (AMD EPYC 9755).", "PBEsol Fermi sheets at 0 K, with their orbits in a magnetic field, in our DFT code (12 atoms): 26 s on 16 vCPUs (Intel Xeon).", "LAK Fermi sheets at 295 K, with their orbits in a magnetic field, in our DFT code (12 atoms): 138 s on 16 vCPUs (Intel Xeon).", "LAK Fermi sheets at 0 K, with their orbits in a magnetic field, in our DFT code (12 atoms): 37 s on 16 vCPUs (AMD EPYC 9755).", "HSE06 Fermi sheets at 295 K, with their orbits in a magnetic field, in our DFT code (12 atoms): 125 s on 16 vCPUs (AMD EPYC 9R45).", "HSE06 Fermi sheets at 0 K, with their orbits in a magnetic field, in our DFT code (12 atoms): 205 s on 16 vCPUs (AMD EPYC 9755).", "r²SCAN with spin–orbit coupling Fermi sheets at 295 K, with their orbits in a magnetic field, in our DFT code, in which at least one calculation stopped for want of memory: 418 s on 16 vCPUs (Intel Xeon).", "r²SCAN with spin–orbit coupling Fermi sheets at 295 K, with their orbits in a magnetic field, in our DFT code (12 atoms): 90 s on 16 vCPUs (AMD EPYC).", "r²SCAN with spin–orbit coupling Fermi sheets at 0 K, with their orbits in a magnetic field, in our DFT code (12 atoms): 253 s on 16 vCPUs (Intel Xeon).", "r²SCAN with spin–orbit coupling Fermi sheets at 295 K, for the sum over their triangles, in our DFT code (12 atoms): 356 s on 16 vCPUs (Intel Xeon)."]}